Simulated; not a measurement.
{"formula": "Pr2Mn3Sb4S12", "space_group": "P-1", "property": "refractive index and optical absorption", "method": {"name": "r²SCAN by independent particles, moved to HSE06's gap, without excitons, local fields, phonons or spin–orbit coupling", "program": "our DFT code", "known_error": "We have no test on magnets or with 4f electrons held in the core, and in our tests on 54 other crystals with direct gaps over 1.2 eV, it missed the refractive index measured below the gap by 3% on average."}, "notes": ["In a magnet one shift for all transitions is crude, and those within an ion's own shell, which colour many such crystals, are missing. If p, d or f levels of Sb form a band edge, spin–orbit coupling mixes them, which can brighten a weak or forbidden transition, though not one that parity forbids, and can shrink the spread between polarisations. The 4f electrons of Pr are held in the core, so every transition from or to them is missing, and the real crystal can absorb light below these onsets.", "The onsets share the error of HSE06's gap. In our tests on eight chalcogenides of divalent manganese, HSE06 missed the measured gap by 0.3 eV on average, and was about 1 eV too narrow in the one oxide.", "The remaining notes are on the crystal's structure and ground state.", "Pr is calculated as trivalent, with its 4f electrons held in the core, so their moment and levels are left out. Its PAW file is pslibrary's, regenerated with an added f projector that was set by agreement with VASP.", "The ground state's values with spin–orbit coupling are our DFT code's without it, plus the changes that VASP finds in r²SCAN, since our DFT code can't add it with our PAW files that hold 4f electrons in the core.", "r²SCAN can choose the wrong magnetic order, or give one to a crystal that really has none."], "caution": "Some of these results are doubtful; see the notes after them.", "structure": {"cell": {"a": 3.925, "b": 10.238, "c": 12.189, "alpha": 93.56, "beta": 98.19, "gamma": 100.91}, "sites": [["Pr", "2i", 0.1187, 0.3441, 0.861], ["Mn", "1a", 0, 0, 0], ["Mn", "2i", 0.2297, 0.9952, 0.3831], ["Sb", "2i", 0.2702, 0.7378, 0.8199], ["Sb", "2i", 0.4735, 0.6653, 0.4494], ["S", "2i", 0.0953, 0.4722, 0.6493], ["S", "2i", 0.136, 0.0842, 0.1967], ["S", "2i", 0.1847, 0.8629, 0.5442], ["S", "2i", 0.2633, 0.439, 0.1038], ["S", "2i", 0.4139, 0.8223, 0.0224], ["S", "2i", 0.4864, 0.195, 0.709]], "relaxed_in": "r²SCAN", "starting_structure": "a measured one from the Crystallography Open Database"}, "values": {"refractive_index_at_long_wavelengths": 3.0, "electronic_permittivity": 9.0, "refractive_index_at_589_nm": 3.48, "refractive_index_at_589_nm_by_polarisation": {"at 19° from c": 3.27, "at 50° from b": 3.46, "at 41° from a": 3.71}, "birefringence_at_long_wavelengths": 0.27, "birefringence_at_589_nm": 0.434, "abbe_number": null, "onset_of_direct_absorption_at_1_per_μm_eV": 2.15, "onset_above_band_gap_eV": 0.38, "onset_of_direct_absorption_at_10_per_μm_eV": 2.54, "direct_absorption_at_589_nm_per_μm": 0.85, "efficiency_of_an_ideal_solar_cell_0.5_μm_thick_by_direct_absorption_percent": 16.7}, "ground_state": {"method": "r²SCAN", "program": "our DFT code", "energy_above_hull_meV_per_atom": 9, "magnetic_order_without_4f_moments": "antiferromagnetic"}, "notes_on_the_results": {"notes": ["Every transition is moved up by 0.59 eV, which makes the least direct gap 2.02 eV, as in HSE06. The band gap in HSE06 is 1.77 eV, and without phonons nothing is absorbed between the two.", "The transition across r²SCAN's least direct gap is weak: its Kane energy 2|p|²/m is 0.07 eV, as a mean over polarisations. The first transition at that point whose mean Kane energy is 1 eV or more lies 1.17 eV higher.", "Some polarisation reaches 1 per μm at 2.05 eV, and at 2.27 eV all of them do, a spread of 0.22 eV. The first polarisation lies at 20° from b and the last at 34° from a, 88° apart.", "Up to 9 eV, the mean ε₂, smoothed, has a peak of 13 at 4.6 eV.", "Light of 589 nm lies above the direct gap, so the index there is the real part of a complex one, which we haven't tested and which can change fast with the wavelength. The mean index rises by 0.4411 from 656 to 486 nm, for an Abbe number of 5.6, which doesn't count, since the crystal absorbs at or near those wavelengths.", "Sunlight (AM1.5G) offers 20.4 mA/cm² above the band gap of 1.77 eV, of which a film 500 nm thick on a mirror, with no reflection at its front, absorbs 12.4 by direct transitions. With only the radiative loss of a perfect absorber with that gap, a film's efficiency would be 16.7%.", "The remaining notes are on the crystal's structure and ground state.", "The crystal's relaxation began in space group C2/m with 21 atoms in the primitive cell, and didn't keep that symmetry.", "Without a U, the gap in r²SCAN of a compound with moments on an open d shell can be several times too narrow."]}, "run_times": {"this_property": ["Our DFT code, HSE06 single point with band energies (42 atoms, 6 k-points, bands at 9 k-points, spin-polarised): 22 min on 32 vCPUs (AMD EPYC).", "Our DFT code, r²SCAN single point with independent-particle optics, 2 runs (42 atoms, 48 k-points, spin-polarised): 2.0 min (1 k-point for the optics, 110 empty bands) and 2.0 h (226 empty bands) on 16 vCPUs (AMD EPYC).", "Together these used 44 vCPU-hours."]}}